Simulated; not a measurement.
{"property": "adsorption energy", "adsorbate": "SiH2(NEt2)2", "adsorbate_name": "bis(diethylamino)silane", "adsorbate_formula": "C8H22N2Si", "surface": "bare monoclinic ZrO₂(-111)", "series": ["Adsorption of the disubstituted silanes, SiH2X2, on bare monoclinic ZrO₂(-111), changing the group X", "Adsorption of SiH2(NEt2)2 on bare oxides, changing the oxide", "Adsorption of SiH2(NEt2)2 on monoclinic ZrO₂(-111), changing how the surface is ended"], "definition": "The energy of the slab with one adsorbate, less those of the relaxed clean slab and the free adsorbate, so that a negative one means binding. It has no zero-point, thermal or spin–orbit term.", "method": "Plane-wave PAW DFT, with a dipole correction and Gaussian smearing of 0.01 eV, extrapolated to none. r²SCAN+rVV10 relaxed the slabs at a cutoff of 570 eV with the Γ point. rev-vdW-DF2, RPBE-D3, HSE06-D3 and ωB97M-V are self-consistent single points on those structures, at 510 eV (570 for ωB97M-V). D3 is the dftd3 library's, with zero damping for RPBE and Becke–Johnson damping for HSE06. The free adsorbate is in a box, at Γ, relaxed from a conformer that the learned potential OrbMol chose. The DFT code's cutoffs are the middle of a smooth edge, and its single points have its search for lower electronic states. The slab's runs have no spin, and that with the adsorbate was tested for a magnetic state.", "slab": "The slab was cut from the bulk crystal, with 3 trilayers, of which the lowest is held. Its back is bare and relaxed. Its cell has 72 O and 36 Zr, and one adsorbate on one side, which is 0.75 per nm².", "search": "The learned potential PET-MAD with D3 and another learned potential proposed poses from 240 starts and 48 further moves. DFT took a few steps in 10 trials, and went on to relax 5. The search was for the whole molecule, and didn't look for its reactions, whose products may lie much lower. Starts were put in contact, so a barrier may lie between the gas and a structure here.", "known_errors": "Against 25 measured energies of small molecules on bare MgO, TiO₂ and ZnO, r²SCAN+rVV10 passed our check. It missed them by 0.12 eV on average (20% of their mean), always binding too strongly, and changes between like cases by 0.08 eV (23%). The other methods' errors in the energies were 9% in rev-vdW-DF2, 17% in RPBE-D3, 24% in HSE06-D3 and 19% in ωB97M-V. None of those adsorbates had Si, so this case counts as unchecked. In 76 adsorptions of molecules on silicon and, less often, its oxide and nitride, mostly weak ones, the mean differences from our values corrected to CCSD(T) were 8% (0.05 eV) for r²SCAN+rVV10, 10% for rev-vdW-DF2, 12% for ωB97M-V, 15% for RPBE-D3 and 17% for HSE06-D3. In 70 random cases, two searches that were at least as thorough as this one differed by over 0.05 eV in five (by up to 1.2 eV, or about 50%), and in a sixth only one of them found a minimum with the molecule whole. So a lower structure is missed in a few per cent or more. In 25 cases, 1.3 to 2 times the area moved the energy by 0.02 eV on average (1%), and 0.19 at most. In 27 cases on nine crystalline faces, a slab half as thick again moved it by 0.01 eV on average (1%) and 0.08 at most, but on rutile TiO₂(110) the thickness moved it by up to 0.3 eV (12%).", "adsorption_energy_eV": {"r²SCAN+rVV10": -2.03, "rev-vdW-DF2": -1.59, "RPBE-D3": -1.61, "HSE06-D3": -2.42, "ωB97M-V": -2.18}, "agreement": "The 5 functionals agree on the sign. They span 0.83 eV, or 41% of r²SCAN+rVV10's value.", "log10_of_the_desorption_rate_per_s": {"about": "Only an estimate, which takes the binding energy for the barrier. Its prefactor of 1e16 per second is assumed, and could be off by two or three powers of ten. Each 0.1 eV of error in the energy is about another, and r²SCAN+rVV10 mostly binds too strongly, so the true rate is probably higher, and may lie outside the range. A reaction may come first.", "150 °C": {"r²SCAN+rVV10": -8, "range_over_the_functionals": [-13, -3]}, "300 °C": {"r²SCAN+rVV10": -2, "range_over_the_functionals": [-5, 2]}}, "in_r²SCAN+rVV10": {"geometry": {"about": "A bond here is a distance within 0.4 Å of the sum of two covalent radii, or 0.3 Å with H.", "binding": "Its Si is bonded to 1 O of the surface; 1 of its N is bonded to 1 Zr of the surface; 2 of its H are each bonded to 1 Zr of the surface.", "bonds_to_the_surface": {"adsorbate Si (which had bonds to 2 H and 2 N) to surface O (which had bonds to 3 Zr)": {"ang": [1.72], "bond_index_ICOBI": [0.57]}, "adsorbate N (which had bonds to 2 C and 1 Si) to surface Zr (which had bonds to 6 O)": {"ang": [2.5], "bond_index_ICOBI": [0.34]}, "adsorbate H (which had bonds to 1 Si) to surface Zr (which had bonds to 6 O)": {"ang": [2.12, 2.27], "bond_index_ICOBI": [0.22, 0.14]}}, "height_of_its_lowest_Si_over_the_outermost_O_ang": 1.07, "its_most_changed_bonds_free_and_adsorbed_ang": {"Si–N": [[1.713, 1.836], [1.711, 1.727]], "Si–H": [[1.489, 1.596], [1.491, 1.575]], "C–N": [[1.457, 1.499], [1.455, 1.49], [1.455, 1.463], [1.458, 1.463]]}, "angles_free_and_adsorbed_deg": {"at its bonded N": [[116.0, 119.4, 124.5], [110.5, 111.1, 114.9]]}, "largest_move_in_the_slab_but_for_H_ang": {"O": 0.3}, "shortest_distance_to_its_periodic_images_ang": 3.88}, "parts_of_the_energy_eV": {"straining_the_slab": 0.74, "straining_the_adsorbate": 1.76, "between_its_periodic_images_without_the_slab": -0.01, "joining_the_two_in_those_shapes": -4.52}, "rVV10's_term_within_the_whole_eV": -0.87, "bader_charges_e": {"net_on_the_adsorbate's_atoms": 0.19, "at_its_closest_bonds_before_and_after": {"adsorbate Si (which had bonds to 2 H and 2 N)": [3.02, 3.1], "surface O (which had bonds to 3 Zr)": [-1.36, -1.53], "adsorbate N (which had bonds to 2 C and 1 Si)": [-1.55, -1.47], "adsorbate H (which had bonds to 1 Si)": [-0.71, -0.7]}}, "dipole_of_the_free_adsorbate_debye": 1.08, "shift_of_the_vacuum_level_on_adsorption_eV": -0.54, "other_relaxed_structures": [{"binding": "Its Si is bonded to 1 O of the surface; 1 of its N is bonded to 1 Zr of the surface; 2 of its H are each bonded to 1 Zr of the surface.", "closest_bonds": ["adsorbate Si (which had bonds to 2 H and 2 N) to surface O (which had bonds to 3 Zr), 1.72 Å", "adsorbate N (which had bonds to 2 C and 1 Si) to surface Zr (which had bonds to 6 O), 2.51 Å"], "energy_from_the_same_zero_eV": -1.97}, {"binding": "Its Si is bonded to 1 O of the surface; 2 of its N are each bonded to 1 Zr of the surface.", "closest_bonds": ["adsorbate Si (which had bonds to 2 H and 2 N) to surface O (which had bonds to 2 Zr), 1.66 Å", "adsorbate N (which had bonds to 2 C and 1 Si) to surface Zr (which had bonds to 6 O), 2.36 Å"], "energy_from_the_same_zero_eV": -1.87}, {"binding": "Its Si is bonded to 2 O of the surface; 1 of its H is bonded to 1 Zr of the surface. It has rearranged. Within the adsorbate 1 Si–H bond opened and 1 N–H bond formed.", "energy_from_the_same_zero_eV": 0.33}], "structure": {"about": "In Å, from the slab's nearest atom, with z along the outward normal.", "cell_ang": [[11.97, 0.0, 0.0], [-4.981, 11.115, 0.0], [0.0, 0.0, 33.0]], "adsorbate": ["Si -0.13 0.00 1.71", "H 0.20 1.56 1.66", "H -0.35 -1.56 1.61", "C 1.72 0.88 5.14", "C 1.76 0.85 3.61", "N 0.97 -0.23 3.02", "C 1.38 -1.56 3.48", "C 2.82 -1.92 3.11", "H 0.69 0.88 5.50", "H 2.23 0.03 5.58", "H 2.21 1.79 5.50", "H 1.39 1.79 3.22", "H 2.80 0.78 3.27", "H 1.25 -1.64 4.56", "H 0.71 -2.30 3.04", "H 3.55 -1.32 3.66", "H 2.98 -1.74 2.04", "H 3.02 -2.97 3.33", "C -1.85 2.00 3.81", "C -2.23 1.76 2.36", "N -1.92 0.39 1.84", "C -2.64 -0.66 2.62", "C -4.10 -0.38 2.91", "H -0.77 1.88 3.95", "H -2.36 1.32 4.49", "H -2.12 3.02 4.08", "H -3.29 1.95 2.20", "H -1.70 2.49 1.74", "H -2.57 -1.59 2.06", "H -2.11 -0.81 3.57", "H -4.65 -0.12 2.00", "H -4.55 -1.29 3.32", "H -4.25 0.42 3.63"], "nearest_atoms_of_the_slab": ["O 0.00 0.00 0.00", "Zr 1.03 2.04 -0.23", "O -3.85 -2.68 0.64", "Zr 0.36 -2.16 -0.46", "O -4.12 -0.12 -0.40", "Zr -2.18 0.44 -0.65", "O 2.38 -1.50 -0.46", "O -0.17 3.90 0.19", "O -6.52 0.11 0.20", "O 2.57 1.10 0.63", "O -0.88 -3.72 0.19", "O -3.33 2.23 -0.54", "O -3.15 4.69 0.66", "Zr -2.06 3.90 -0.80", "Zr -5.39 -1.80 -0.27", "O -1.69 -1.56 -1.20", "Zr -5.34 1.65 -0.54", "Zr 3.51 -3.28 -0.78", "O -0.93 1.99 -1.41", "O 1.60 -3.86 -0.25", "Zr -2.74 -3.51 -0.79", "Zr 3.57 0.20 -0.80", "O 2.29 3.67 -0.24", "O 5.37 -3.68 0.12", "O -5.92 3.72 0.13"]}}, "orbital_levels_from_the_vacuum_eV": {"about": "A thin slab's edges differ from a thick crystal's, and may be those of either face. An empty level within 1.2 eV of the vacuum is left out.", "r²SCAN+rVV10": {"clean_slab_over_the_whole_zone": {"highest_filled": -6.85, "lowest_empty": -2.74}, "free_adsorbate": {"highest_filled": -4.99}, "with_the_adsorbate_on_the_mesh": {"highest_filled": -5.26, "lowest_empty": -2.18, "shares_of_those_on_the_adsorbate": [0.97, 0.0]}}, "HSE06": {"clean_slab_over_the_whole_zone": {"highest_filled": -7.54, "lowest_empty": -2.34}, "free_adsorbate": {"highest_filled": -5.65}, "with_the_adsorbate_on_the_mesh": {"highest_filled": -5.9, "lowest_empty": -1.8, "shares_of_those_on_the_adsorbate": [0.97, 0.0]}}}, "runs_below": "They are those on the slab with its adsorbate, and any that ran out of memory. The references' had like inputs, and are left out with their warnings. The first steps were stopped after six on purpose, which the DFT code can call a failure.", "run_times": ["relaxations with a learned potential, and not DFT (141 atoms): 51 s on one shared H100.", "search for poses with the learned potential PET-MAD-S 1.6.0 and D3 (141 atoms): 2,516 s on 16 vCPUs (AMD EPYC).", "r²SCAN+rVV10 first steps from several poses in the DFT code, 3 runs (141 atoms): 212 to 545 s each on 8 vCPUs (AMD EPYC).", "r²SCAN+rVV10 relaxation, 5 runs (141 atoms): 93 to 795 s each on 8 vCPUs (AMD EPYC, Intel Xeon).", "run in the DFT code that needed more memory, 4 runs: 212 to 305 s each on 8 vCPUs (AMD EPYC).", "r²SCAN+rVV10 single point, 4 runs (141 atoms): 95 to 518 s each on 16 vCPUs (AMD EPYC).", "rev-vdW-DF2 and RPBE single points (141 atoms): 83 s on 8 vCPUs (AMD EPYC).", "HSE06 single point (141 atoms): 21 s on one H200.", "ωB97M-V single point (141 atoms): 30 s on one H200."]}